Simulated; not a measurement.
{"formula": "C8H10ClN3O2", "space_group": "P-1", "property": "band gap", "method": {"name": "HSE06, without phonons or spin–orbit coupling, but for the values that name the coupling", "program": "dft", "known_error": ""}, "notes": ["Coordinates of k are in the reciprocal axes of the conventional cell."], "values": {"band_gap_eV": 3.95, "gap_type": "direct", "valence_top_at": "zone-boundary point k = (0.5, 0, 0.5)", "conduction_bottom_at": "zone-boundary point k = (0.5, 0, 0.5)", "least_direct_gap_eV": 3.95, "band_gap_with_spin_orbit_eV": 3.94}, "structure": {"cell": {"a": 5.364, "b": 8.017, "c": 11.292, "alpha": 80.74, "beta": 85.17, "gamma": 72.57}, "sites": [["C", "2i", 0.0271, 0.0743, 0.1201], ["C", "2i", 0.0733, 0.214, 0.6024], ["C", "2i", 0.0655, 0.937, 0.2136], ["C", "2i", 0.1608, 0.7731, 0.4703], ["C", "2i", 0.2064, 0.7902, 0.8839], ["C", "2i", 0.3415, 0.9306, 0.6968], ["C", "2i", 0.3621, 0.3546, 0.2217], ["C", "2i", 0.3913, 0.7916, 0.7899], ["H", "2i", 0.0263, 0.3325, 0.646], ["H", "2i", 0.0571, 0.5237, 0.1294], ["H", "2i", 0.0531, 0.5968, 0.6015], ["H", "2i", 0.1787, 0.0742, 0.0503], ["H", "2i", 0.2517, 0.2063, 0.5469], ["H", "2i", 0.2408, 0.8256, 0.2191], ["H", "2i", 0.2431, 0.6832, 0.9583], ["H", "2i", 0.2869, 0.3778, 0.0433], ["H", "2i", 0.3683, 0.6184, 0.6096], ["H", "2i", 0.4773, 0.9397, 0.6218], ["O", "2i", 0.2912, 0.3989, 0.323], ["O", "2i", 0.3055, 0.867, 0.4381], ["N", "2i", 0.1195, 0.0631, 0.6976], ["N", "2i", 0.2005, 0.6461, 0.5648], ["N", "2i", 0.2333, 0.4281, 0.1228], ["Cl", "2i", 0.3256, 0.2975, 0.8661]], "relaxed_in": "r²SCAN+rVV10", "starting_structure": "a measured one from the Crystallography Open Database"}, "ground_state": {"method": "r²SCAN+rVV10", "program": "dft", "energy_above_hull_meV_per_atom": 186, "band_gap_eV": 3.03, "magnetic_order": "none"}, "notes_on_the_results": {"notes": ["The valence bands are as high at a point near k = (−0.38, 0.07, 0.12), to within 0.01 eV.", "The gap with spin–orbit coupling is HSE06's, less the 0.01 eV that the coupling takes from the gap in r²SCAN on this structure."]}, "run_times": {"this_property": ["HSE06 single point with band energies (48 atoms, 16 k-points, bands at 5 k-points): 31 s on 16 vCPUs (AMD EPYC).", "r²SCAN single point, 2 runs (48 atoms): 5 s (24 k-points) and 26 s (96 k-points) on 16 vCPUs (AMD EPYC).", "r²SCAN single point with band energies, 2 runs (48 atoms, 24 k-points): 10 s (bands at 38 k-points) and 20 s (bands at 110 k-points) on 16 vCPUs (AMD EPYC).", "r²SCAN+SOC single point with band energies (48 atoms, 24 k-points, with a search for the band edges over many further k-points): 21 s on 16 vCPUs (AMD EPYC).", "Together these used 30 vCPU-minutes.", "Of these, the runs added for a study of the band edges with spin–orbit coupling (methods run: r²SCAN, r²SCAN+SOC) used 22 vCPU-minutes.", "A calculation may also rest on runs that weren't added for it."]}}